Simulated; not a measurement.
{"formula": "HfAsTe", "space_group": "Immm", "property": "band gap", "method": {"name": "HSE06, without phonons or spin–orbit coupling, but for the values that name the coupling", "program": "dft", "known_error": "In our tests HSE06 closed several narrow gaps, of up to 0.3 eV, and an optical one of 0.75 eV. A zero can also be false where the real crystal has a lower symmetry."}, "notes": ["The calculation keeps the crystal's symmetry, so it could miss a gap that needs orbitals or charges to order, or atoms to pair."], "structure": {"cell": {"a": 3.723, "b": 5.409, "c": 13.408}, "sites": [["Hf", "4i", 0, 0, 0.3805], ["As", "4g", 0, 0.2425, 0], ["Te", "4j", 0.5, 0, 0.2098]], "relaxed_in": "r²SCAN", "starting_structure": "a calculated one, made by putting other elements into a structure from the Materials Project or the Crystallography Open Database and relaxing it with the learned potential PET-OMat"}, "values": {"band_gap_eV": 0.0, "band_gap_with_spin_orbit_eV": 0.0}, "ground_state": {"method": "r²SCAN", "program": "dft", "energy_above_hull_meV_per_atom": 22, "band_gap_eV": 0.0, "band_gap_with_spin_orbit_eV": 0.0, "magnetic_order": "none"}, "notes_on_the_results": {"notes": ["The valence and conduction bands overlap, by at least 0.48 eV.", "When HSE06 is made self-consistent with spin–orbit coupling, any gap is still under 0.05 eV."]}, "run_times": {"this_property": ["HSE06 single point with band energies (6 atoms, 135 k-points, bands at 13 k-points): 3.5 min on 16 vCPUs (Intel Xeon).", "HSE06+SOC single point with band energies (6 atoms, 135 k-points, bands at 4 k-points): 14 min on 16 vCPUs (Intel Xeon).", "Together these used 4.8 vCPU-hours."]}}